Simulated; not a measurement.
{"formula": "Pd5AgGa", "space_group": "P4/mmm", "property": "plasma frequency and Fermi velocity", "method": {"name": "r²SCAN", "program": "The DFT code and BoltzTraP2 26.3.1", "known_error": "In our tests on 28 metals, its plasma frequencies missed the measured ones by 13% in the median and were mostly too high, most of all in the magnets Fe and FeSn, at 1.7 and 2.6 times the measured."}, "notes": ["BoltzTraP2 interpolated the bands from 1092 irreducible k-points. The sums over the Fermi surface are at 300 K, without spin–orbit coupling. The plasma frequency is Drude's, unscreened. All electrons are taken to have one mean free path λ, which isn't calculated. Correlations that make electrons heavier are left out."], "values": {"plasma_frequency_eV": 5.13, "rms_fermi_velocity_1e5_m_per_s": 5.55, "resistivity_times_mean_free_path_1e-16_ohm_m2": 12.5, "lowest_plasma_frequency_eV": 4.58, "highest_plasma_frequency_eV": 5.39, "resistivity_times_mean_free_path_along_best_axis_1e-16_ohm_m2": 11.3, "resistivity_times_mean_free_path_along_worst_axis_1e-16_ohm_m2": 15.6}, "structure": {"cell": {"a": 4.002, "c": 6.939}, "sites": [["Pd", "1a", 0, 0, 0], ["Pd", "4i", 0, 0.5, 0.2861], ["Ag", "1c", 0.5, 0.5, 0], ["Ga", "1b", 0, 0, 0.5]], "relaxed_in": "r²SCAN", "starting_structure": "a calculated one from the Alexandria database"}, "ground_state": {"method": "r²SCAN", "program": "dft", "energy_above_hull_meV_per_atom": 80, "magnetic_order": "none"}, "notes_on_the_results": {"notes": ["The plasma frequency is 5.39 eV in the ab plane and 4.58 along c, with a root mean square of 5.13. On their own k-mesh, these sums have 0.52 states per eV and atom at the Fermi level.", "The resistivity times λ is 11.3 × 10⁻¹⁶ Ω m² in the ab plane and 15.6 along c, with a harmonic mean of 12.5."]}, "run_times": {"this_property": ["r²SCAN single point with band energies, 2 runs (7 atoms, 384 k-points): 15 s (bands at 75 k-points) and 17 s (bands at 180 k-points) on 4 vCPUs (AMD EPYC).", "r²SCAN single point with band energies, 5 runs (7 atoms, 384 k-points): from 10 s (bands at 320 k-points) to 14 s (bands at 1,092 k-points) on 16 vCPUs (AMD EPYC), summing to 55 s.", "BoltzTraP2, band interpolation and Boltzmann transport, 4 runs (7 atoms, 6 bands): from 12 s (75 irreducible k-points) to 17 s (1,092 irreducible k-points) on 4 vCPUs (AMD EPYC), summing to 54 s.", "Together these used 20 vCPU-minutes."]}}